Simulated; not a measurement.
{"formula": "BaSbF6", "space_group": "C2/m", "property": "refractive index and optical absorption", "method": {"name": "r²SCAN by independent particles, moved to HSE06's gap, without excitons, local fields, phonons or spin–orbit coupling", "program": "dft", "known_error": "We have no test on magnets, and in our tests on 54 other crystals with direct gaps over 1.2 eV, it missed the refractive index measured below the gap by 3% on average."}, "notes": ["The onsets share the error of HSE06's gap. We have no test on such magnets, and in our tests on 44 magnetic insulators of 3d metals HSE06 missed the measured gap by 0.7 eV on average.", "The remaining notes are on the crystal's structure and ground state.", "r²SCAN can choose the wrong magnetic order, or give one to a crystal that really has none."], "caution": "Some of these results are doubtful; see the notes after them.", "values": {"refractive_index_at_long_wavelengths": 1.57, "electronic_permittivity": 2.46, "refractive_index_at_589_nm": 1.09, "refractive_index_at_589_nm_by_polarisation": {"along b": 1.09, "at 4° from c": 1.09, "nearly perpendicular to the bc plane": 1.1}, "birefringence_at_long_wavelengths": 0.005, "birefringence_at_589_nm": 0.014, "abbe_number": null, "onset_of_direct_absorption_at_1_per_μm_eV": 1.67, "onset_above_band_gap_eV": 0.0, "onset_of_direct_absorption_at_10_per_μm_eV": 1.67, "direct_absorption_at_589_nm_per_μm": 0, "efficiency_of_an_ideal_solar_cell_0.5_μm_thick_by_direct_absorption_percent": 5.8}, "structure": {"cell": {"a": 11.282, "b": 6.553, "c": 6.517, "beta": 125.19}, "sites": [["Ba", "2a", 0, 0, 0], ["Sb", "2d", 0, 0.5, 0.5], ["F", "4i", 0.2805, 0, 0.2466], ["F", "8j", 0.0171, 0.2802, 0.2975]], "relaxed_in": "r²SCAN", "starting_structure": "a calculated one from the Alexandria database"}, "ground_state": {"method": "r²SCAN", "program": "dft", "energy_above_hull_meV_per_atom": 193, "magnetic_order": "antiferromagnetic"}, "notes_on_the_results": {"notes": ["Every transition is moved up by 0.91 eV, which makes the least direct gap 1.67 eV, as in HSE06. That is also its band gap.", "The transition across r²SCAN's least direct gap is weak: its Kane energy 2|p|²/m is 0.14 eV, as a mean over polarisations. No transition at that point up to 3.0 eV higher has a mean Kane energy of 1 eV. But absorption is strong just above that gap, so the transition across the least direct gap doesn't describe the edge.", "Up to 9 eV, the mean ε₂, smoothed by 0.1 eV, has peaks of 4.6 at 1.7 eV, 1.0 at 5.7 eV, 4.2 at 6.6 eV and 2.6 at 8.6 eV.", "The mean index rises by 1.2449 from 656 to 486 nm, for an Abbe number of 0.1, which doesn't count, since the crystal absorbs at or near those wavelengths.", "The mean indices, the absorption, its onsets and the efficiency are from n and k averaged over the three principal polarisations, whose permittivities are the eigenvalues of the complex tensor. The electronic permittivity is the mean of those eigenvalues in the static limit, and so needn't be the mean index squared.", "Sunlight (AM1.5G) offers 23.3 mA/cm² above the band gap of 1.67 eV, of which a film 500 nm thick on a mirror, with no reflection at its front, absorbs 4.7. With only the radiative loss of a perfect absorber with that gap, a film's efficiency would be 5.8%. That is as uncertain as the absorption near the edge.", "At photon energies where a polarisation has a negative ε₁ and an ε₂ under 0.05, it reflects light and hardly absorbs it, so its k counts as zero in the absorption, the onsets and the efficiency. That holds for a uniform film, and for these smeared lines, which have no far tails. Lines with tails could absorb much of that light, and so could a film of very fine grains, unless all three ε₁ are negative. Counting that k would raise the efficiency from 5.8 to 7.5%.", "The shift exceeds the gap that it corrects, so the strength of the absorption near the edge is uncertain. Where that absorption is strong, the index is uncertain too, even at long wavelengths. In a magnet one shift for all transitions is crude, and those within an ion's own shell, which colour many such crystals, are missing. If p, d or f levels of Sb form a band edge, spin–orbit coupling mixes them, which can brighten a weak or forbidden transition, though not one that parity forbids.", "The remaining notes are on the crystal's structure and ground state.", "Where a spin is spread over several atoms, as here, the gap in r²SCAN was typically about half of HSE06's in our tests.", "By the formula's charges, its Sb has a partly filled s shell, so in the real crystal those ions may split into two valences, and have no moments. In our tests the lowest forms of BaBiO₃, SrBiO₃ and BiO₂ had two Bi sites and no moments."]}, "run_times": {"this_property": ["HSE06 single point with band energies (16 atoms, 24 k-points, bands at 8 k-points, spin-polarised): 56 s on 16 vCPUs (AMD EPYC).", "r²SCAN single point with independent-particle optics (16 atoms, 108 k-points, 149 bands, k·p interpolation between the k-points, spin-polarised): 60 s on 16 vCPUs (AMD EPYC).", "r²SCAN single point with independent-particle optics (16 atoms, 108 k-points, 1 k-point for the optics, 34 empty bands, spin-polarised): 28 s on 16 vCPUs (AMD EPYC).", "Together these used 38 vCPU-minutes."]}}